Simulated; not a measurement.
{"formula": "Mg2MnRuAs2", "space_group": "Ibam", "property": "magnetic ground state among collinear orders", "method": {"name": "r²SCAN", "program": "dft", "known_error": "On metals of V to Ni other than oxides and halides in our tests, it told rightly whether a magnet has a net moment or is an antiferromagnet in 82 of 96, made strong magnets' net moments 14% too large on average, and gave moments to 13 of 22 that have no magnetic order. Its competing phases and elements may have used any of our builds. Put on one zero, their energies agreed within 0.13 meV per atom in nine of ten, but about one magnetic run in fifty ended in another state."}, "notes": ["The moments are spins alone, and a site's is that within a sphere whose radius is about 0.4 of its atom's shortest bond.", "Plain r²SCAN's moments in the antiferromagnetic metals that we tested were about right where the measured ones are large, but 1 to 2 μB too high where those are about 2 μB or less. Plain r²SCAN also gives moments, small or large, to many metals that have no magnetic order."], "caution": "Some of these results are doubtful; see the notes after them.", "values": {"magnetic_order": "antiferromagnetic", "kind_of_order_is_decided_in_this_method": true, "net_moment_μB_per_formula_unit": 0.0, "site_moments_μB": {"Mn": [3.52, -3.52]}, "list_of_orders": [{"order": "the ground state's order (spins opposed in all of the Mn–Mn pairs at 2.92 Å, all at 5.53 Å and half at 6.88 Å)", "energy_meV_per_magnetic_atom": -225}, {"order": "spins opposed in all of the Mn–Mn pairs at 2.92 Å, none at 5.53 Å and none at 6.88 Å", "energy_meV_per_magnetic_atom": -205}, {"order": "spins opposed in all of the Mn–Mn pairs at 2.92 Å, none at 5.53 Å and all at 6.88 Å", "energy_meV_per_magnetic_atom": -203}, {"order": "spins opposed in half of the Mn–Mn pairs at 2.92 Å, all at 5.53 Å and half at 6.88 Å", "energy_meV_per_magnetic_atom": -125}, {"order": "parallel spins", "energy_meV_per_magnetic_atom": 0}]}, "structure": {"cell": {"a": 5.553, "b": 12.536, "c": 5.856}, "sites": [["Mg", "8j", 0.237, 0.3386, 0], ["Mn", "4a", 0, 0, 0.25], ["Ru", "4b", 0.5, 0, 0.25], ["As", "8j", 0.2467, 0.1245, 0]], "relaxed_in": "r²SCAN", "starting_structure": "a calculated one from the Alexandria database"}, "ground_state": {"method": "r²SCAN", "program": "dft", "energy_above_hull_meV_per_atom": 109}, "notes_on_the_results": {"notes": ["By their coarse meshes of k-points, the list's energies can be several meV off.", "Spins are opposed in all of the Mn–Mn pairs at 2.93 Å.", "This is the lowest state found from eight collinear starts. The list's distances and energies, per Mn, are from rougher runs with fewer k-points, on the structure relaxed from parallel spins. With the two compared states relaxed and with the full k-points, this state lies 229 meV per Mn below parallel spins. The list leaves out further states, from −106 up."]}}